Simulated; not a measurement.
{"property": "core-level binding energies and their shifts (XPS)", "surface": "bare RuAl(110)", "species": "Hacac (acetylacetone (enol)), adsorbed whole. 4 of its C are each bonded to 1 Ru of the surface; 2 of its O are each bonded to 1 Al of the surface; 1 of its H is bonded to 1 Ru of the surface.", "structure_from": "r²SCAN+rVV10 in our DFT code relaxed it, after a search with a learned potential. It's the lowest structure found in which the adsorbate stays whole, and its reactions, which may lead lower, weren't searched for. In that functional it lies at -1.89 eV from the clean slab and the free adsorbate.", "series": ["Core levels after adsorption of the β-diketones on bare RuAl(110), changing the end groups", "Core levels after adsorption of Hacac on bare silicides and aluminides, changing the compound"], "slab": "The slab was cut from the bulk crystal, with 4 atomic layers. The lowest 2 are held at the bulk's places. Here its cell has 32 Ru, 32 Al, 5 C, 2 O and 8 H in all, on 1.00 nm², which makes 1.00 of the added species per nm².", "definition": "A binding energy is the energy that takes one electron out of that atom's core shell, with the other electrons relaxed and the nuclei held, as in the main line of an X-ray photoelectron spectrum (XPS). It counts from the Fermi level. For a shift from a gas, the clean face's work function is added. A shift is this line less the other, so that a positive one is a higher binding energy. Its initial-state part is the change in the depth of the shell's Kohn–Sham level without a hole, and its final-state part is the rest, which is negative where the hole is better screened. Satellites, multiplets and vibrations are left out.", "method": "Plane-wave PAW DFT in VASP 6.6.1, in r²SCAN, RPBE and PBEsol, all on that one structure, with a cutoff of 450 eV, real-space projectors, Gaussian smearing of 0.15 eV, a Γ-centred 3×3 mesh, and the Coulomb kernel cut off across the vacuum. The PAW files are Ru, Al_GW, C, O and H. Each energy is the difference of two self-consistent total energies, with and without the hole (ΔSCF). The hole is spherical and has no spin, and the rest of the core is frozen. The runs have no spin. The electron goes to the Fermi level. Our own classical correction, for a charge and its mirror image with the calculated dipole, takes out the repulsion of the hole's periodic images. Charges are Bader's, from critic2, and count the hole's own. They're only a rough guide to a shift, since a hole makes its atom's basin swell, and the border between two atoms of one element moves easily. So a species' gain of Bader electrons overstates what the hole draws from the slab, most of all where its atom is bonded to the surface. A bond here is a distance within about 0.4 Å of the sum of two covalent radii.", "scale": "The calculation gives only differences, so each functional is made to match one measured line of each element, which no shift depends on: O 1s at 539.9 eV in H2O gas (as given by Ozaki et al., 2016); C 1s at 290.84 eV in CH4 gas (as given by Wang and Chong, 2025); Ru 3d5/2 at 280 eV from the Fermi level in ruthenium (as given by the X-Ray Data Booklet); Al 2p3/2 at 72.7 eV from the Fermi level in aluminium (as given by Preobrajenski et al., 2021).", "known_errors": "Our lab check was on faces of metals, clean and with atoms or small molecules. r²SCAN missed 19 measured shifts of the substrate's own top atoms by 0.07 eV on average, or 20% of their mean size (RPBE by 0.06 eV and PBEsol by 0.06 eV), and by 0.1 at most, and had the right sign in 15 of the 15 of 0.2 eV or more. It missed 34 binding energies by 0.20 eV on average, or 0.05% (RPBE by 0.26 eV and PBEsol by 0.27 eV), and by 0.7 at most. In a change of those from one species or surface to another it missed by 0.29 eV, or 23% of the changes' mean size. That met our own marks. It had no case like this one, with such a species on this sort of substrate, so these values' errors may be larger. The scale of Ru and Al is set in a metallic crystal, and carries over to other materials less well. On such scales r²SCAN's binding energies of gases were off from measurements by -0.1 to +0.1 eV for Sn, -1.2 to -0.3 eV for Ti, -1.1 to -0.3 eV for Cr, +0.3 to +0.4 eV for Fe and +0.2 to +0.9 eV for Co (at most 0.3%), and no other element was tested. A distance between such a line and another element's has that error too, and shifts between like compounds should be surer. On the molecules by which we chose the PAW files, r²SCAN's shifts differed on average from those of all-electron PySCF, whose whole core relaxes, by 0.03 eV for O (2%; 8 molecules; 0.05 eV in the final-state part alone), 0.05 eV for C (1%; 10 molecules; 0.03 eV in the final-state part alone), 0.34 eV for Ru (5%; 3 molecules; 0.07 eV in the final-state part alone) and 0.15 eV for Al (6%; 6 molecules; 0.09 eV in the final-state part alone). In tests on Al, Cu or Ru, a line moved by 0.02 eV on average and 0.07 at most with the holes twice as far apart, at the same coverage (6 holes, in PBEsol); by 0.01 eV on average and 0.02 at most with a finer k-mesh (6 holes, in PBEsol); by 0.04 eV on average and 0.14 at most with a cutoff of 600 eV and exact projectors (6 holes, in r²SCAN). At the top of a tall species the holes' distance moved one by 0.11 eV. No thicker slab of a metal was tested. No shift of a surface species from a free molecule was checked against measurements, and such a one also has the error of the face's vacuum level. The lines are for this coverage, and include the field of the species in the other cells. In three PBEsol tests outside metals, a quarter of the coverage moved a line by 0.14 to 0.37 eV, or 14 to 27% of the species' change to the vacuum level. A line also depends on its structure: bonds 0.02 Å shorter moved one molecule's Hf 4f by 0.22 eV.", "substrate": {"about": "Its own lines are of a hole in a supercell of 128 atoms of the bulk crystal, at the slab's calculated lattice. The scales' crystals have lattices of their own, so even a pure metal's line can differ a little from the one that sets its scale.", "binding_energy_eV": {"Ru 3d5/2": {"r²SCAN": 278.67, "RPBE": 278.71, "PBEsol": 278.68}, "Al 2p3/2": {"r²SCAN": 71.62, "RPBE": 71.71, "PBEsol": 71.67}}, "clean_face's_work_function_eV": {"r²SCAN": 4.75, "RPBE": 4.58, "PBEsol": 4.8}, "work_function_with_the_species_in_r²SCAN_eV": 3.85}, "lines": [{"line": "O 1s", "atom": "O1", "which_is": "O in Hacac, bonded to C, and to Al of the surface", "atoms_like_it_with_itself": 1, "bond_lengths_ang": {"C": [1.39], "surface Al": [1.86]}, "hydrogen_bonds": ["accepted from O, 1.62 Å from the H"], "height_over_the_clean_face's_outermost_heavy_atom_ang": 1.9, "binding_energy_eV": {"r²SCAN": 530.94, "RPBE": 530.92, "PBEsol": 531.09}, "shifts": [{"from": "free Hacac's O bonded to C", "eV": {"RPBE": -1.62, "PBEsol": -1.44}, "initial-state_part_in_r²SCAN_eV": 1.08, "final-state_part_in_r²SCAN_eV": -2.6}], "in_r²SCAN": {"bader_charge_without_and_with_the_hole_e": [-1.33, -0.82], "species'_gain_of_bader_electrons_with_the_hole": 0.61, "correction_for_the_hole's_images_already_included_eV": -0.01}}, {"line": "C 1s", "atom": "C2", "which_is": "C in Hacac, bonded to 2 C and O, and to Ru of the surface", "atoms_like_it_with_itself": 2, "bond_lengths_ang": {"C": [1.43, 1.5], "O": [1.45], "surface Ru": [2.16]}, "height_over_the_clean_face's_outermost_heavy_atom_ang": 2.0, "binding_energy_eV": {"r²SCAN": 285.88, "RPBE": 285.86, "PBEsol": 286.0}, "shifts": [{"from": "free Hacac's C bonded to O and 2 C (the mean of 2 such atoms, at 292.87 eV in r²SCAN)", "eV": {"r²SCAN": -2.24, "RPBE": -2.2, "PBEsol": -2.05}, "initial-state_part_in_r²SCAN_eV": 0.78, "final-state_part_in_r²SCAN_eV": -3.02}], "in_r²SCAN": {"bader_charge_without_and_with_the_hole_e": [0.28, -0.68], "species'_gain_of_bader_electrons_with_the_hole": 0.8, "range_of_the_like_atoms'_initial-state_shifts_from_this_one_eV": [0.0, 0.28], "correction_for_the_hole's_images_already_included_eV": -0.01}}, {"line": "O 1s", "atom": "O3", "which_is": "O in Hacac, bonded to H and C, and to Al of the surface", "atoms_like_it_with_itself": 1, "bond_lengths_ang": {"H": [1.01], "C": [1.45], "surface Al": [2.03]}, "hydrogen_bonds": ["donated to O, 1.62 Å from the H"], "height_over_the_clean_face's_outermost_heavy_atom_ang": 2.1, "binding_energy_eV": {"r²SCAN": 532.56, "RPBE": 532.52, "PBEsol": 532.6}, "shifts": [{"from": "free Hacac's O bonded to H and C", "eV": {"r²SCAN": -1.38, "RPBE": -1.47, "PBEsol": -1.32}, "initial-state_part_in_r²SCAN_eV": 1.29, "final-state_part_in_r²SCAN_eV": -2.67}], "in_r²SCAN": {"bader_charge_without_and_with_the_hole_e": [-1.31, -0.85], "species'_gain_of_bader_electrons_with_the_hole": 0.59, "correction_for_the_hole's_images_already_included_eV": -0.01}}, {"line": "C 1s", "atom": "C4", "which_is": "C in Hacac, bonded to H and 2 C, and to Ru of the surface", "atoms_like_it_with_itself": 1, "bond_lengths_ang": {"H": [1.08], "C": [1.43, 1.45], "surface Ru": [2.16]}, "height_over_the_clean_face's_outermost_heavy_atom_ang": 2.2, "binding_energy_eV": {"r²SCAN": 284.28, "RPBE": 284.3, "PBEsol": 284.41}, "shifts": [{"from": "free Hacac's C bonded to H and 2 C", "eV": {"r²SCAN": -1.12, "RPBE": -1.17, "PBEsol": -1.04}, "initial-state_part_in_r²SCAN_eV": 1.67, "final-state_part_in_r²SCAN_eV": -2.79}], "in_r²SCAN": {"bader_charge_without_and_with_the_hole_e": [-0.03, -1.21], "species'_gain_of_bader_electrons_with_the_hole": 0.79, "correction_for_the_hole's_images_already_included_eV": -0.01}}, {"line": "C 1s", "atom": "C5", "which_is": "C in Hacac, bonded to 3 H and C, and to Ru of the surface", "atoms_like_it_with_itself": 1, "bond_lengths_ang": {"H": [1.09, 1.09, 1.2], "C": [1.48], "surface Ru": [2.38]}, "height_over_the_clean_face's_outermost_heavy_atom_ang": 2.6, "binding_energy_eV": {"r²SCAN": 285.02, "RPBE": 285.01, "PBEsol": 285.03}, "shifts": [{"from": "free Hacac's C bonded to 3 H and C (the one at 290.88 eV in r²SCAN, 1.50 Å from its heavy neighbour)", "eV": {"r²SCAN": -1.11, "RPBE": -1.21, "PBEsol": -1.06}, "initial-state_part_in_r²SCAN_eV": 1.73, "final-state_part_in_r²SCAN_eV": -2.84}], "in_r²SCAN": {"bader_charge_without_and_with_the_hole_e": [-0.04, -1.11], "species'_gain_of_bader_electrons_with_the_hole": 0.64, "correction_for_the_hole's_images_already_included_eV": -0.02}}, {"line": "C 1s", "atom": "C6", "which_is": "C in Hacac, bonded to 3 H and C", "atoms_like_it_with_itself": 1, "bond_lengths_ang": {"H": [1.09, 1.1, 1.12], "C": [1.5]}, "height_over_the_clean_face's_outermost_heavy_atom_ang": 2.7, "binding_energy_eV": {"r²SCAN": 284.86, "RPBE": 284.84, "PBEsol": 284.82}, "shifts": [{"from": "free Hacac's C bonded to 3 H and C (the one at 291.21 eV in r²SCAN, 1.49 Å from its heavy neighbour)", "eV": {"r²SCAN": -1.61, "RPBE": -1.7, "PBEsol": -1.58}, "initial-state_part_in_r²SCAN_eV": 1.05, "final-state_part_in_r²SCAN_eV": -2.66}], "in_r²SCAN": {"bader_charge_without_and_with_the_hole_e": [-0.01, -1.12], "species'_gain_of_bader_electrons_with_the_hole": 0.57, "correction_for_the_hole's_images_already_included_eV": -0.04}}, {"line": "Ru 3d5/2", "atom": "Ru7", "which_is": "surface Ru bonded to H, 6 Al and 4 Ru, and to 2 C of the species", "atoms_like_it_with_itself": 1, "bond_lengths_ang": {"H": [1.82], "Al": [2.56, 2.61, 2.63, 2.64, 2.72, 2.73], "Ru": [2.95, 3.03, 3.12, 3.13], "species C": [2.3, 2.38]}, "height_over_the_clean_face's_outermost_heavy_atom_ang": 0.2, "binding_energy_eV": {"r²SCAN": 278.91, "RPBE": 278.94, "PBEsol": 278.92}, "shifts": [{"from": "the substrate's own line", "eV": {"r²SCAN": 0.25, "RPBE": 0.23, "PBEsol": 0.24}, "initial-state_part_in_r²SCAN_eV": 0.27, "final-state_part_in_r²SCAN_eV": -0.02}], "in_r²SCAN": {"bader_charge_without_and_with_the_hole_e": [-1.41, -1.3], "correction_for_the_hole's_images_already_included_eV": 0.0}}, {"line": "Al 2p3/2", "atom": "Al8", "which_is": "surface Al bonded to 6 Ru and 4 Al, and to O of the species", "atoms_like_it_with_itself": 1, "bond_lengths_ang": {"Ru": [2.54, 2.55, 2.55, 2.63, 2.64, 2.79], "Al": [2.94, 2.95, 2.99, 3.0], "species O": [1.86]}, "height_over_the_clean_face's_outermost_heavy_atom_ang": 0.0, "binding_energy_eV": {"r²SCAN": 72.27, "RPBE": 72.33, "PBEsol": 72.28}, "shifts": [{"from": "the substrate's own line", "eV": {"r²SCAN": 0.66, "RPBE": 0.63, "PBEsol": 0.61}, "initial-state_part_in_r²SCAN_eV": 0.64, "final-state_part_in_r²SCAN_eV": 0.02}], "in_r²SCAN": {"bader_charge_without_and_with_the_hole_e": [2.02, 0.85], "correction_for_the_hole's_images_already_included_eV": 0.0}}, {"line": "Ru 3d5/2", "atom": "Ru9", "which_is": "surface Ru bonded to 6 Al and 4 Ru, and to 2 C of the species", "atoms_like_it_with_itself": 1, "bond_lengths_ang": {"Al": [2.49, 2.55, 2.65, 2.66, 2.69, 2.79], "Ru": [2.91, 2.98, 3.03, 3.08], "species C": [2.16, 2.16]}, "height_over_the_clean_face's_outermost_heavy_atom_ang": 0.1, "binding_energy_eV": {"r²SCAN": 278.88, "RPBE": 278.91, "PBEsol": 278.88}, "shifts": [{"from": "the substrate's own line", "eV": {"r²SCAN": 0.22, "RPBE": 0.21, "PBEsol": 0.2}, "initial-state_part_in_r²SCAN_eV": 0.19, "final-state_part_in_r²SCAN_eV": 0.03}], "in_r²SCAN": {"bader_charge_without_and_with_the_hole_e": [-1.33, -1.29], "correction_for_the_hole's_images_already_included_eV": 0.0}}, {"line": "Al 2p3/2", "atom": "Al10", "which_is": "surface Al bonded to 6 Ru and 2 Al, and to O of the species", "atoms_like_it_with_itself": 1, "bond_lengths_ang": {"Ru": [2.55, 2.58, 2.62, 2.63, 2.65, 2.69], "Al": [3.0, 3.0], "species O": [2.03]}, "height_over_the_clean_face's_outermost_heavy_atom_ang": 0.1, "binding_energy_eV": {"r²SCAN": 72.36, "RPBE": 72.42, "PBEsol": 72.38}, "shifts": [{"from": "the substrate's own line", "eV": {"r²SCAN": 0.74, "RPBE": 0.72, "PBEsol": 0.71}, "initial-state_part_in_r²SCAN_eV": 0.84, "final-state_part_in_r²SCAN_eV": -0.1}], "in_r²SCAN": {"bader_charge_without_and_with_the_hole_e": [1.9, 0.63], "correction_for_the_hole's_images_already_included_eV": 0.0}}], "agreement_of_the_functionals": {"shifts_whose_sign_they_agree_on": 10, "shifts_whose_sign_they_disagree_on": 0, "their_mean_span": "0.10 eV, or 10% of the shifts' mean size"}, "clean_face's_top_atoms'_binding_energies_in_r²SCAN_eV": ["Ru bonded to 6 Al and 4 Ru, 0.0 Å deep: 278.53", "Al bonded to 6 Ru and 4 Al, 0.0 Å deep: 71.71", "Al bonded to 8 Ru and 6 Al, 2.1 Å deep: 71.68", "Ru bonded to 8 Al and 6 Ru, 2.1 Å deep: 278.81"], "structure": {"about": "In Å, with z along the outward normal. The atoms with lines are numbered, and the rest of the species and the slab's nearest atoms follow.", "cell_ang": [[11.907, 0.0, 0.0], [-5.954, 8.42, 0.0], [0.0, 0.0, 20.0]], "atoms": ["O1 0.00 0.00 0.00", "C2 -2.36 -1.60 0.16", "O3 -2.53 -0.16 0.20", "C4 -1.04 -2.14 0.34", "C5 1.45 -1.84 0.72", "C6 -3.54 -2.25 0.81", "Ru7 1.41 -2.17 -1.64", "Al8 -0.04 0.03 -1.86", "Ru9 -1.61 -2.27 -1.75", "Al10 -3.04 0.01 -1.76", "C 0.18 -1.37 0.13", "H 1.97 -1.03 1.21", "H 2.29 -2.21 -0.05", "H 1.33 -2.71 1.37", "H -0.95 -3.10 0.83", "H -4.50 -2.12 0.23", "H -3.39 -3.31 0.96", "H -3.76 -1.76 1.77", "H -1.58 0.18 0.29", "Ru -4.52 -2.14 -1.86", "Al -3.05 -4.30 -1.93", "Ru 1.40 -0.05 -3.94", "Ru -1.58 -0.06 -3.88", "Ru -4.56 2.06 -1.90", "Ru 1.39 2.14 -1.90", "Al -0.07 -4.30 -1.92", "Al 2.87 -4.25 -1.89", "Ru -1.55 2.18 -1.93", "Al 2.90 -0.02 -1.92", "Ru -4.54 -0.04 -3.94", "Al -3.07 -2.15 -3.96", "Al -0.07 -2.15 -3.92", "Al 2.88 -2.14 -3.94", "Ru 4.35 -2.14 -1.88", "Al -0.08 2.06 -3.99", "Ru -1.57 -4.24 -3.98", "Al 5.87 -0.08 -1.85", "Al -3.06 2.06 -3.98", "Ru 1.41 -4.24 -3.97", "Al -6.03 -4.17 -1.87"]}, "run_times": ["the ground state of a slab in VASP, in PBEsol and then RPBE and then r²SCAN (79 atoms): 1,017 s on 16 vCPUs (Intel Xeon).", "a core hole of a slab in VASP, in PBEsol and then RPBE and then r²SCAN, 10 runs (79 atoms): 800 to 1,340 s each on 16 vCPUs (AMD EPYC, Intel Xeon)."]}